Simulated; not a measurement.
{"formula": "SrMg6In6", "space_group": "Immm", "property": "plasma frequency and Fermi velocity", "method": {"name": "r²SCAN", "program": "The DFT code and BoltzTraP2 26.3.1", "known_error": "In our tests on 28 metals, its plasma frequencies missed the measured ones by 13% in the median and were mostly too high, most of all in the magnets Fe and FeSn, at 1.7 and 2.6 times the measured."}, "notes": ["BoltzTraP2 interpolated the bands from 2178 irreducible k-points. The sums over the Fermi surface are at 300 K, without spin–orbit coupling. The plasma frequency is Drude's, unscreened. All electrons are taken to have one mean free path λ, which isn't calculated. Correlations that make electrons heavier are left out."], "structure": {"cell": {"a": 6.189, "b": 9.846, "c": 10.478}, "sites": [["Sr", "2a", 0, 0, 0], ["Mg", "4h", 0, 0.2609, 0.5], ["Mg", "8k", 0.25, 0.25, 0.25], ["In", "4g", 0, 0.3508, 0], ["In", "4i", 0, 0, 0.3462], ["In", "4j", 0.5, 0, 0.1827]], "relaxed_in": "r²SCAN", "starting_structure": "a calculated one from the Alexandria database"}, "values": {"plasma_frequency_eV": 4.7, "rms_fermi_velocity_1e5_m_per_s": 8.07, "resistivity_times_mean_free_path_1e-16_ohm_m2": 19.1, "lowest_plasma_frequency_eV": 4.01, "highest_plasma_frequency_eV": 5.1, "resistivity_times_mean_free_path_along_best_axis_1e-16_ohm_m2": 16.3, "resistivity_times_mean_free_path_along_worst_axis_1e-16_ohm_m2": 25.3}, "ground_state": {"method": "r²SCAN", "program": "dft", "energy_above_hull_meV_per_atom": 23, "magnetic_order": "none"}, "notes_on_the_results": {"notes": ["The plasma frequency is 5.10 eV along a, 4.92 along c and 4.01 along b, with a root mean square of 4.70. On their own k-mesh, these sums have 0.32 states per eV and atom at the Fermi level.", "The resistivity times λ is 16.3 × 10⁻¹⁶ Ω m² along a, 17.7 along c and 25.3 along b, with a harmonic mean of 19.1."]}, "run_times": {"this_property": ["r²SCAN single point with band energies, 10 runs (13 atoms, 160 k-points): from 12 s (bands at 51 k-points) to 46 s (bands at 1,089 k-points) on 16 vCPUs (AMD EPYC), summing to 4.5 min.", "BoltzTraP2, band interpolation and Boltzmann transport, 5 runs (13 atoms, 8 bands): from 4 s (51 irreducible k-points) to 30 s (2,178 irreducible k-points) on 4 vCPUs (AMD EPYC), summing to 60 s.", "Together these used 75 vCPU-minutes."]}}